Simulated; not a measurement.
{"reaction": "SnEt4 + H2S → SnEt3(SH) + C2H6", "what": "Exchange of Et in tetraethyltin with H2S, in the gas", "ligands": {"Et": "ethyl", "SH": "sulfanyl"}, "about": "Each species is calculated as one uncharged molecule in vacuum, in its lowest form found, whatever its form in a real solid, liquid or vapour. Molecules are chosen to fill series, and some have never been made.", "series": ["Exchange of Et in MEt4 with H2S, in the gas", "Exchange of X in SnX4 with H2S, in the gas", "Exchange of Et in SnEt4 with a co-reactant, in the gas"], "method": {"program": "The DFT code, in Gaussian basis sets, with all electrons and scalar relativity (X2C).", "structures": "Shapes, conformers and spins were searched with the learned potential OrbMol-v2. The lowest few of each spin were then relaxed in PBE0-D3(BJ), which also gave the harmonic vibrations. That used x2c-TZVPPall on C and H, and the energies' basis on other atoms.", "energies": "Single points on those structures, each with a search for lower electronic states, in x2c-TZVPPall (quadruple zeta from K on) with added diffuse functions, and with no counterpoise correction. Open shells are unrestricted, and so is a singlet where that lowers it. Each species has the spin that is lowest in ωB97M-V, which is the main method. ωB97M(2) is a double hybrid.", "CCSD(T)": "On restricted Hartree–Fock orbitals, in x2c-TZVPPall, plus MP2's change on going to x2c-QZVPPall with added diffuse functions. Hf to Hg instead have cc-pwCVTZ-PP and cc-pwCVQZ-PP, with core potentials. The valence is correlated, with any shells just under it, and the rest is frozen. It isn't extrapolated to a complete basis.", "thermal_terms": "An ideal gas at 1 bar, of rigid rotors with PBE0-D3(BJ)'s unscaled harmonic vibrations. The entropy of modes under about 100 cm⁻¹ is damped by Grimme's formula. Only one conformer counts, so entropies and free energies of floppy molecules are rough. All the methods share these terms, and the spin–orbit shift.", "charges_and_bond_orders": "Intrinsic charges and spin populations come from the DFT code's own form of intrinsic atomic orbitals, and bond orders are Wiberg–Mayer indices in similar orbitals.", "spin_orbit_coupling": "Its shift is that of self-consistent two-component PBE0, in a triple-zeta basis with spin–orbit core potentials on heavy atoms. A light degenerate radical has its first-order lowering instead, and a free F, Cl or Br atom has its hydride's shift plus that lowering (an atom's from the DFT code's built-in PBE atom)."}, "check_against_measurements": "This reaction counts as unchecked, as the check had too few cases like it. On 30 measured exchange enthalpies (nearly all the mean, per ligand, of replacing all of a centre's halides, methyls or hydrides with HF or water), ωB97M-V is off by a mean of 5 kJ/mol (11%), and passes the marks that were set beforehand.", "check_of_the_search": "Of 139 random reactions that were searched again, with 2.5 times the effort and other random starts, 0 of 263 species and 2 of 32 saddles came out over 4 kJ/mol lower. The largest fall in a barrier was 41 kJ/mol (13%). The reaction enthalpies moved by a mean of 0.1 kJ/mol (0.04%). That leaves out 1 whose repeat hadn't ended.", "products_less_reactants": {"enthalpy_at_298_K_kJ_per_mol": {"ωB97M-V": -94.3, "PBE0-D3(BJ)": -99.5, "r²SCAN-D4": -102.0, "ωB97M(2)": -95.8, "CCSD(T)": -92.6}, "agreement": "The 5 values agree on its sign. They span 9 kJ/mol, or 10% of ωB97M-V's.", "its_parts_kJ_per_mol": {"ωB97M-V electronic energy": -103.4, "spin–orbit shift": 0.0, "PBE0-D3(BJ) zero-point energy": 10.5, "heating to 298 K": -1.4}, "PBE0-D3(BJ)_entropy_at_298_K_J_per_mol_K": 16, "ωB97M-V_Gibbs_energy_at_1_bar_kJ_per_mol": {"298 K": -99, "500 K": -103, "700 K": -106}, "D3(BJ)_dispersion's_part_of_PBE0's_value_kJ_per_mol": 3.4}, "barrier": {"path": "One step, in the reactant's spin, in which one molecule of the co-reactant binds to the centre, and passes a hydrogen to the leaving ligand's donor atom. No other mechanism was searched, and one may be faster. Any complex of the two reactants isn't calculated here. Where a Lewis acid meets a base such as NH3 or H2O, the barrier from their complex can be higher by 100 kJ/mol or more.", "search": "It's the lowest found in 40 tries with the learned potential OrbMol-v2, refined in PBE0-D3(BJ). Only the potential's own saddle, which lies close by, was followed downhill to both sides.", "check_against_measurements": "This kind of step is unchecked, as the check had no such case. A check on 9 measured activation energies (of β-hydride elimination from alkyls of B, Al and Ga, and of the decay of SiH4, Si2H6 and GeH4) missed its marks, as only 5 gave a saddle in PBE0. With ωB97M-V added for such saddles, 9 of the same cases give one, and ωB97M-V is off by a mean of 10 kJ/mol (6.3%), and most on Si2H6, whose saddle lies under its products. Its changes between like molecules are 83% off, and too few are clear for a verdict.", "from_the_separate_reactants_to_the_saddle_without_tunnelling": {"enthalpy_at_298_K_kJ_per_mol": {"ωB97M-V": 137.7, "PBE0-D3(BJ)": 117.7, "r²SCAN-D4": 110.3, "ωB97M(2)": 142.6, "CCSD(T)": 141.8}, "agreement": "The 5 values agree on its sign. They span 32 kJ/mol, or 23% of ωB97M-V's.", "its_parts_kJ_per_mol": {"ωB97M-V electronic energy": 140.9, "spin–orbit shift": 0.0, "PBE0-D3(BJ) zero-point energy": 0.3, "heating to 298 K": -3.6}, "PBE0-D3(BJ)_entropy_at_298_K_J_per_mol_K": -153, "ωB97M-V_Gibbs_energy_at_1_bar_kJ_per_mol": {"298 K": 183, "500 K": 213, "700 K": 243}, "D3(BJ)_dispersion's_part_of_PBE0's_value_kJ_per_mol": -19.1}, "saddle_in_PBE0-D3(BJ)": {"imaginary_wavenumber_cm⁻¹": 1111, "breaking": [{"bond": "S–H", "length_Å": 1.777, "order": 0.35}, {"bond": "Sn–C", "length_Å": 2.432, "order": 0.36}], "forming": [{"bond": "C–H", "length_Å": 1.342, "order": 0.45}, {"bond": "Sn–S", "length_Å": 3.04, "order": 0.18}], "moving_hydrogen's_intrinsic_charge_e": 0.18, "centre's_intrinsic_charge_e": 1.21, "atoms_Å": "Sn 0.000 0.000 0.000; C -0.775 3.159 0.167; C -1.544 1.857 0.285; H -0.357 3.442 1.136; H -1.414 3.978 -0.169; H 0.054 3.083 -0.541; H -1.923 1.509 -0.682; H -2.445 1.976 0.895; C -1.433 -0.338 -2.765; C -0.144 0.204 -2.167; H -1.575 -1.395 -2.529; H -2.314 0.192 -2.394; H -1.446 -0.246 -3.855; H 0.721 -0.327 -2.575; H -0.002 1.258 -2.422; C -2.455 -1.651 0.830; C -0.971 -1.835 0.544; H -2.997 -1.278 -0.041; H -2.616 -0.950 1.651; H -2.917 -2.599 1.119; H -0.812 -2.538 -0.277; H -0.447 -2.207 1.424; C 2.993 0.514 -0.591; C 1.988 0.604 0.546; H 2.708 1.140 -1.438; H 3.984 0.841 -0.264; H 3.100 -0.507 -0.965; H 2.263 -0.013 1.402; H 1.895 1.625 0.918; S -0.520 0.598 2.935; H -1.078 1.201 1.359; H 0.451 1.519 3.028"}}, "rates": {"method": "Transition-state theory for this one path, with no tunnelling or recrossing, for a free precursor molecule in 100 Pa of the co-reactant. It's capped where the step or its reverse would outrun the collisions of hard spheres 5 Å across. Where the two bind by over about 90 kJ/mol, most of the precursor can be held as their complex, and reacts more slowly than this. It's the forward rate alone, in the high-pressure limit, so a small molecule at a reactor's pressure can be far slower, and a surface far faster. The rates aren't checked against measurements, and an error of 10 kJ/mol changes one 8-fold at 300 °C. The methods share their entropies, whose error can be tenfold too, and isn't in the spread.", "200 °C": {"log10_of_the_rate_per_s": {"ωB97M-V": -13.1, "PBE0-D3(BJ)": -10.9, "r²SCAN-D4": -10.1, "ωB97M(2)": -13.7, "CCSD(T)": -13.6}, "spread_across_methods_in_powers_of_ten": 3.6, "in_ωB97M-V": {"set_by": "the saddle", "ΔH_kJ_per_mol": 139, "log10_of_the_prefactor_of_exp(−ΔH/RT)_per_s": 2.2}}, "300 °C": {"log10_of_the_rate_per_s": {"ωB97M-V": -10.4, "PBE0-D3(BJ)": -8.5, "r²SCAN-D4": -7.9, "ωB97M(2)": -10.8, "CCSD(T)": -10.7}, "spread_across_methods_in_powers_of_ten": 2.9, "in_ωB97M-V": {"set_by": "the saddle", "ΔH_kJ_per_mol": 140, "log10_of_the_prefactor_of_exp(−ΔH/RT)_per_s": 2.4}}, "400 °C": {"log10_of_the_rate_per_s": {"ωB97M-V": -8.4, "PBE0-D3(BJ)": -6.8, "r²SCAN-D4": -6.3, "ωB97M(2)": -8.8, "CCSD(T)": -8.7}, "spread_across_methods_in_powers_of_ten": 2.5, "in_ωB97M-V": {"set_by": "the saddle", "ΔH_kJ_per_mol": 141, "log10_of_the_prefactor_of_exp(−ΔH/RT)_per_s": 2.5}}}, "species": [{"species": "SnEt4", "name": "tetraethyltin", "formula": "C8H20Sn", "spin": "singlet", "starts_relaxed": {"by the learned potential": 40, "by DFT, until clearly higher": 3}, "in_PBE0-D3(BJ)": {"bonds_to_the_centre": [{"ligand": "Et", "count": 4, "distances_Å": {"Sn–C": 2.161}, "bond_order": 0.86, "relaxed_force_constant_N_per_m": 202, "ligand's_intrinsic_charge_e": -0.28}], "angles_degrees": {"C–Sn–C": [108, 109, 110, 112]}, "centre's_charge_e": {"intrinsic": 1.11, "Bader": 1.55}, "dipole_moment_D": 0.03, "highest_filled_level_eV": -7.01, "orbital_gap_eV": 6.74, "zero_point_energy_kJ_per_mol": 681.1, "entropy_at_298_K_J_per_mol_K": 516, "strongest_harmonic_infrared_bands_[cm⁻¹,km/mol]": [[669, 87], [1038, 55], [3029, 195], [3092, 158], [3114, 140]], "atoms_Å": "Sn 0.000 0.000 0.000; C -1.065 2.888 -0.118; C -1.427 1.544 0.500; H -0.091 3.241 0.231; H -1.796 3.664 0.127; H -1.010 2.829 -1.208; H -2.412 1.213 0.160; H -1.484 1.618 1.588; C -1.350 -0.264 -2.760; C 0.045 -0.176 -2.154; H -1.900 -1.130 -2.383; H -1.946 0.620 -2.525; H -1.319 -0.353 -3.850; H 0.637 -1.059 -2.410; H 0.587 0.685 -2.551; C 0.560 -2.944 0.727; C -0.543 -1.904 0.870; H 1.483 -2.620 1.215; H 0.803 -3.134 -0.321; H 0.280 -3.903 1.171; H -0.784 -1.736 1.922; H -1.464 -2.246 0.392; C 1.925 0.664 2.313; C 1.931 0.560 0.794; H 1.644 -0.283 2.781; H 2.906 0.941 2.710; H 1.213 1.416 2.662; H 2.223 1.509 0.339; H 2.660 -0.182 0.458"}}, {"species": "H2S", "name": "hydrogen sulfide", "formula": "H2S", "smiles": "S", "spin": "singlet"}, {"species": "SnEt3(SH)", "name": "triethyl(sulfanyl)tin", "formula": "C6H16SSn", "spin": "singlet", "starts_relaxed": {"by the learned potential": 32, "by DFT, until clearly higher": 3}, "in_PBE0-D3(BJ)": {"bonds_to_the_centre": [{"ligand": "Et", "count": 3, "distances_Å": {"Sn–C": 2.156}, "bond_order": 0.85, "relaxed_force_constant_N_per_m": 202, "ligand's_intrinsic_charge_e": -0.26}, {"ligand": "SH", "count": 1, "distances_Å": {"Sn–S": 2.435}, "bond_order": 0.87, "relaxed_force_constant_N_per_m": 169, "ligand's_intrinsic_charge_e": -0.33}], "angles_degrees": {"C–Sn–C": [112, 113, 114], "C–Sn–S": [103, 106, 107]}, "centre's_charge_e": {"intrinsic": 1.08, "Bader": 1.56}, "dipole_moment_D": 2.55, "highest_filled_level_eV": -6.69, "orbital_gap_eV": 6.28, "zero_point_energy_kJ_per_mol": 535.3, "entropy_at_298_K_J_per_mol_K": 510, "strongest_harmonic_infrared_bands_[cm⁻¹,km/mol]": [[519, 46], [674, 45], [3036, 125], [3099, 62], [3121, 77]], "atoms_Å": "Sn 0.000 0.000 0.000; C 1.331 0.408 2.748; C -0.040 0.125 2.152; H 1.739 1.348 2.371; H 1.290 0.484 3.838; H 2.048 -0.381 2.506; H -0.750 0.912 2.415; H -0.450 -0.815 2.528; C -2.704 1.331 -0.631; C -1.961 0.027 -0.887; H -3.692 1.327 -1.099; H -2.850 1.511 0.436; H -2.158 2.188 -1.030; H -2.515 -0.827 -0.490; H -1.832 -0.147 -1.957; C 1.297 -1.696 -2.220; C 1.242 -1.617 -0.701; H 1.970 -2.489 -2.558; H 0.313 -1.903 -2.647; H 1.647 -0.758 -2.654; H 2.238 -1.457 -0.280; H 0.861 -2.544 -0.266; S 1.010 2.054 -0.833; H 2.234 1.736 -0.382"}}, {"species": "C2H6", "name": "ethane", "formula": "C2H6", "smiles": "CC", "spin": "singlet"}], "run_times": ["search over shapes, conformers and spins, with the learned potential OrbMol-v2, 4 runs (3 to 29 atoms): 12 to 296 s each on 4 vCPUs (AMD EPYC, Intel Xeon).", "PBE0-D3(BJ) relaxations and vibrations, in the DFT code (29 atoms): 379 s on 16 vCPUs (AMD EPYC).", "single points in four functionals, with PBE0's charges and bond orders, in the DFT code, 2 runs (29 to 32 atoms): 142 to 183 s each on 16 vCPUs (AMD EPYC).", "PBE0-D3(BJ) relaxations and vibrations, in the DFT code, 2 runs (3 to 8 atoms): 8 to 12 s each on 4 vCPUs (AMD EPYC).", "single points in four functionals, with PBE0's charges and bond orders, in the DFT code, 2 runs (3 to 8 atoms): 10 to 19 s each on 4 vCPUs (AMD EPYC).", "PBE0-D3(BJ) relaxations and vibrations, in the DFT code (24 atoms): 357 s on 8 vCPUs (AMD EPYC).", "single points in four functionals, with PBE0's charges and bond orders, in the DFT code (24 atoms): 142 s on 8 vCPUs (AMD EPYC).", "PBE0 single points without and with spin–orbit coupling, in the DFT code, 3 runs (24 to 32 atoms): 15 to 38 s each on 8 vCPUs (AMD EPYC).", "CCSD(T) in a triple-zeta basis, and MP2 in a quadruple-zeta one, in the DFT code (29 atoms): 36 s on one H100.", "PBE0 single points without and with spin–orbit coupling, in the DFT code, 2 runs (3 to 8 atoms): 3 to 5 s each on 4 vCPUs (AMD EPYC).", "CCSD(T) in a triple-zeta basis, and MP2 in a quadruple-zeta one, in the DFT code, 2 runs (3 to 8 atoms): 7 to 8 s each on 4 vCPUs (AMD EPYC).", "CCSD(T) in a triple-zeta basis, and MP2 in a quadruple-zeta one, in the DFT code (24 atoms): 492 s on 32 vCPUs (AMD EPYC).", "search for the saddle point, with the learned potential OrbMol-v2 (32 atoms): 1,104 s on 4 vCPUs (AMD EPYC).", "PBE0-D3(BJ) saddle search and vibrations, in the DFT code (32 atoms): 181 s on 16 vCPUs (AMD EPYC).", "CCSD(T) in a triple-zeta basis, and MP2 in a quadruple-zeta one, in the DFT code (32 atoms): 53 s on one H200."]}